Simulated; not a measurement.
{"formula": "Y2MgSi2", "space_group": "P4/mbm", "property": "surface energy and work function", "of": {"face": "(1 0 0)", "terminations": ["Mg, with Si at 0.84 Å beneath it as cut", "Si, with Y at 0.44 Å beneath it as cut"]}, "method": {"name": "r²SCAN on a slab", "program": "dft", "known_error": "In our r²SCAN tests, work functions were 0.2 eV too low on average and up to 0.7 (37 faces of 16 crystals), and five elements' mean surface energies within 21% of measurement; compounds' are untested."}, "notes": ["The surface stress is rough: in our test on one face of a metal, it went from 0.8 to 1.9 N/m with the mesh and the thickness.", "The slab's two sides differ, so its energy and stress are their means, and any pair of numbers is in the order of the terminations.", "The slab is bare and stoichiometric. A learned potential (PET-OMat) chose its cut and starting positions, from which r²SCAN relaxed it, with its middle held. A reconstruction may have been missed, and no other thickness was tried."], "structure": {"cell": {"a": 7.182, "c": 4.22}, "sites": [["Y", "4g", 0.1788, 0.6788, 0], ["Mg", "2b", 0, 0, 0.5], ["Si", "4h", 0.3826, 0.8826, 0.5]], "relaxed_in": "r²SCAN", "starting_structure": "a calculated one from the Materials Project", "slab": {"atoms": 20, "thickness_A": 14.4, "surface_cell": {"a": 4.22, "b": 7.18, "gamma": 90.0}}}, "values": {"mean_surface_energy_J_per_m2": 1.42, "work_function_eV": [3.89, 3.83], "mean_tensile_surface_stress_averaged_over_directions_N_per_m": 0.8, "outer_atoms_move_out_from_slab_middle_A": [{"Mg": -0.04}, {"Si": -0.16}]}, "ground_state": {"method": "r²SCAN", "program": "dft", "energy_above_hull_meV_per_atom": 0, "magnetic_order": "none"}, "notes_on_the_results": {"notes": ["The cut breaks 13.2 Y–Mg (3.38 Å), 13.2 Y–Si (3.03 Å), 6.6 Mg–Si (2.87 Å), 3.3 Si–Si (2.39 Å) and 3.3 Y–Y (3.63 Å) bonds per nm², for the two new faces together.", "Another cut of this face gives 1.42 J/m²."]}, "run_times": {"this_property": ["The learned potential PET-OMat, first guess at the structure, which DFT may not use (10 atoms): 11 s on 4 vCPUs (AMD EPYC).", "The learned potential PET-OMat, screening and relaxations of candidate slabs, 3 runs (at most 112 atoms): from 32 s (1 face) to 1.9 min (12 faces) on 16 vCPUs, summing to 3.0 min.", "r²SCAN relaxation in a fixed cell, 5 runs (cell with vacuum): from 36 s (20 atoms, 54 k-points, 5 steps) to 1.8 min (40 atoms, 24 k-points, 5 steps) on 16 vCPUs, summing to 5.2 min.", "r²SCAN single point, 9 runs: from 17 s (10 atoms, 1,040 k-points) to 93 s (40 atoms, 40 k-points, cell with vacuum) on 16 vCPUs (Intel Xeon), summing to 7.2 min.", "Together these used 4.1 vCPU-hours.", "These runs were for 5 cuts of its faces together."]}}